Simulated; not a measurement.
{"formula": "ScCo2", "space_group": "Fd-3m", "property": "relaxed structure and ground state", "method": {"name": "PBE", "program": "VASP 6.6.1", "in_general": "The crystal is relaxed with density functional theory in VASP, a plane-wave PAW code, using PBE, a GGA functional, with spin. DFT starts from a learned potential's guess (PET-MAD or PET-OMat) where that lies near the starting structure, and from the starting structure too where the guess goes far. A few collinear magnetic orders are tried wherever a moment survives, and the relaxation keeps the starting symmetry unless such an order lowers it. All this is at 0 K, for perfectly ordered crystals, without zero-point energy, spin–orbit coupling, a Hubbard U or long-range dispersion forces. VASP gives the energies, forces and stresses, and our own optimiser moves the atoms and the cell, with the stress corrected for the finite cutoff."}, "structure": {"origin_choice": 2, "cell": {"a": 6.897}, "sites": [["Sc", "8a", 0.125, 0.125, 0.125], ["Co", "16d", 0.5, 0.5, 0.5]], "relaxed_in": "PBE", "starting_structure": "a measured one from the Crystallography Open Database", "before_relaxation": {"space_group": "Fd-3m", "origin_choice": 2, "cell": {"a": 6.89}, "sites": [["Sc", "8a", 0.125, 0.125, 0.125], ["Co", "16d", 0.5, 0.5, 0.5]]}}, "values": {"volume_Å3_per_atom": 13.67, "density_g_per_cm3": 6.59, "formation_energy_eV_per_atom": -0.357, "band_gap_eV": 0.0, "magnetic_order": "ferromagnetic", "net_spin_moment_μB_per_formula_unit": 1.77, "largest_atomic_spin_moment_μB": 1.12}, "measured": ["Measured at an unlisted temperature: a = 6.890 Å (Voprosy Teorii i Primeneniya Redkozem Metal., Akad. Nauk SSSR 1983, 153, 1964; COD 1524430). The relaxed volume is 0.3% larger."], "notes_on_the_results": {"notes": ["Relaxed ScCo₂: space group Fd-3m, 6 atoms in the primitive cell, 13.67 Å³ per atom, 6.59 g/cm³", "Neighbours: Sc has 12 Co at 2.86 Å and 4 Sc at 2.99 Å. Co has 6 Co at 2.44 Å and 6 Sc at 2.86 Å [icosahedron].", "Formation energy: −0.357 eV per atom, from hcp Sc (space group P6_3/mmc) and ferromagnetic hcp Co (space group P6_3/mmc).", "Magnetism: ferromagnetic, with a net moment of 1.77 μB per formula unit (μ₀M = 0.504 T). The moments within atomic spheres, whose radii are about 0.4 of each atom's shortest bond and so grow with it, are Sc −0.24, Co 1.12 μB.", "This is the lowest state found from six collinear starts. On the structure relaxed from parallel spins, rougher runs with fewer k-points give the states these energies in meV per Co, by the share of Co–Co pairs that are opposed: parallel, 0; none at 2.44 Å and half at 4.22 Å (0.9 μB on only 3/4 of the Co), +19.9; 1/3 at 2.44 Å and 2/3 at 4.22 Å (0.5 μB on Co), +29; no moments, +30. With each relaxed and with the full k-points, the best other state lies 15.5 meV per Co higher.", "Band gap (PBE): none, so it is a metal. The density of states at the Fermi level, averaged over about 0.1 eV, is 0.97 per eV per atom. Its spin polarisation is 50%, in favour of the minority spin."]}, "run_times": {"this_calculation": ["VASP, PBE single point, 11 runs: from 23 s (6 atoms, 7×7×7 k-mesh, light settings) to 5.5 min (12 atoms, 256 k-points, spin-polarised, light settings) on 16 vCPUs, summing to 22 min.", "The learned potential PET-OMat, finite-difference Hessian to precondition DFT's relaxation, 2 runs: 7 s (12 atoms) and 9 s (6 atoms) on 4 vCPUs (AMD EPYC).", "VASP, PBE relaxation, 2 runs (spin-polarised): 2.3 min (6 atoms, 6×6×6 k-mesh, 3 steps) and 8.9 min (12 atoms, 108 k-points, 4 steps) on 16 vCPUs (AMD EPYC).", "VASP, PBE single point with band energies (6 atoms, 8×8×8 k-mesh, bands at 68 k-points, spin-polarised): 2.2 min on 16 vCPUs (AMD EPYC).", "Together these used 9.4 vCPU-hours."]}}